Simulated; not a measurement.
{"material": "amorphous SiO₂/largely crystalline HfO₂ with an oxide layer of 50% Gd and 50% Ti", "family": "dipole layers between amorphous silica and largely crystalline hafnia", "design": {"dopant": "Gd", "codopant": "Ti", "share": 50}, "added_cations_1e14_per_cm2": {"Gd": 3.63, "Ti": 3.63}, "method": "Learned potentials made this structure. NEP89 quenched the two films, and PET-MAD relaxed them, and then, with every mass set to 25 u, melted the middle of the stack at 5000 K, held it at 3200 K for 4.5 ps, cooled it to 1400 K in 9 ps and then to 100 K, and relaxed it. r²SCAN in VASP at 420 eV (PAW, Γ point, dipole correction) then relaxed it for up to 12 steps, towards 0.12 eV/Å. Atoms tagged 0 stayed where the potentials put them, and those tagged 2 moved as one body. A threshold shift is the vacuum step of a blank, which is the same stack with a layer of HfO₂, less this stack's. The learned potential is poor for open 4f shells, so it melted Y in place of Gd, and only the DFT relaxation tells the two apart. There Gd is trivalent, with its 4f electrons held in the core, so their levels are left out of the gap. Our DFT code has no PAW file of Eu, Gd or Yb with 4f in the core, so VASP calculated these cells. The undoped ones are our DFT code's.", "check_against_measurements": "This method missed its check: for six elements, differences between mean shifts were 0.32 V off, where 0.25 was allowed and predicting no change gives 0.44. That supports a large change's direction, and not its size. The other quantities are unchecked. Measured with Gd alone, in other stacks: about −0.35 V from a cap of unknown dose, though +0.11 V without the gate's silicon overlayer (Caraveo-Frescas et al., Applied Physics Letters, 2012). Measured with Ti alone, in other stacks: about +0.25 V for 1 nm of its oxide (Maeng et al., Applied Physics Letters 96, 082905, 2010).", "limits": "There is no silicon channel, gate metal or fixed charge, and the layer was put at the interface by hand. The potentials have no explicit long-range electrostatics. PET-MAD's energies favour large dipoles more than r²SCAN's do, so it probably exaggerates differences between layers. The slab's free faces can set its gap. The melt's height is fixed by an assumed volume for each oxide, which the added thickness mostly repeats.", "note": "This is one small glass. Its step scatters from glass to glass by 0.6 to 1.2 V, depending on the layer, so only the mean of many is a prediction. A state's shares are of its weight inside VASP's PAW spheres, and another division would give other shares.", "zero_of_the_shifts": "The blank only adds HfO₂ to HfO₂, which should shift nothing, yet its vacuum step lies 0.26 ± 0.05 V from that of the stack with no layer, for an unknown cause. So the zero of these shifts is unsure by about that much, and those from the blank were mostly more negative than the measured ones.", "threshold_shift_of_all_cells_V": {"mean": -0.309, "standard_error": 0.072, "cells": 126, "mean_from_the_stack_with_no_layer": -0.04}, "r2SCAN": {"vacuum_step_hafnia_less_silica_eV": -1.946, "slab_gap_eV": 2.585, "highest_filled_state_shares": {"Si": 0.01, "O": 0.95, "Hf": 0.0, "Gd": 0.02, "Ti": 0.02}, "lowest_empty_state_shares": {"Si": 0.02, "O": 0.07, "Hf": 0.0, "Gd": 0.01, "Ti": 0.9}, "threshold_shift_V": 0.252, "largest_force_left_eV_per_angstrom": 0.106, "dopants": {"Gd": {"effective_coordination_number": 5.92, "oxygen_bond_angstrom": 2.306, "share_of_its_oxygens_on_Si": 0.47, "share_of_its_oxygens_on_Hf": 0.37}, "Ti": {"effective_coordination_number": 4.07, "oxygen_bond_angstrom": 1.873, "share_of_its_oxygens_on_Si": 0.6, "share_of_its_oxygens_on_Hf": 0.25}}, "Si_O_Si_bridges": 42, "oxygens_on_one_Si": 13, "O_O_bonds": 0}, "structure_from_the_learned_potentials": {"cell_angstrom": [10.5, 10.5, 29.0], "elements": "Si O O O O O Si O O O O O Si Si O Si O O O Si O O O Si O Si Si Si O O Si Si O Si Si Si O O O Si Si O Si O O Si O O O O O Si O Si O O O O Si O Si O Si O O O O O O O O O O O O O O O Hf Hf O O O O O Hf Hf Hf Hf O O O O O O O Hf O Hf Hf O Hf O Hf Hf O O O O O Hf O O O O O O Hf O O O Hf O O Hf Hf O Hf O O Hf O Hf Hf O Hf O O O O O O Hf Hf O O O O O Gd O Ti Ti O O O O Gd Ti O Gd Ti O O Gd O", "tags": "1101111100111111100001001000011101100010000010000010101010100010111001111112221212212121112122112122222122211121121221121211111222122122111222111111111111111111111111", "positions_angstrom": [[0.02, 2.871, 11.448], [10.428, 8.09, 15.448], [5.498, 1.942, 7.838], [5.678, 6.833, 11.652], [7.331, 5.468, 16.257], [3.798, 7.812, 10.001], [2.535, 6.859, 9.618], [3.631, 3.512, 18.267], [8.62, 5.064, 6.739], [3.021, 6.167, 8.045], [5.241, 9.391, 11.762], [4.033, 4.936, 16.159], [5.213, 8.114, 10.72], [8.503, 5.332, 15.154], [1.168, 6.325, 13.886], [0.673, 6.625, 15.421], [8.175, 6.369, 11.771], [2.45, 4.68, 5.836], [6.457, 4.384, 8.067], [3.416, 8.642, 6.3], [3.221, 0.674, 7.478], [8.259, 5.687, 9.3], [1.993, 8.897, 7.096], [6.089, 3.212, 7.016], [8.357, 6.605, 14.162], [8.752, 9.887, 7.361], [2.376, 6.126, 6.53], [6.188, 8.374, 7.85], [5.011, 3.895, 6.013], [3.634, 1.832, 9.971], [2.438, 6.438, 12.815], [3.268, 3.056, 11.02], [9.232, 0.253, 6.061], [8.244, 5.064, 10.803], [7.02, 6.671, 12.887], [0.744, 7.982, 7.622], [3.233, 3.182, 7.831], [9.786, 8.64, 7.533], [1.15, 7.596, 9.159], [7.53, 5.58, 7.854], [8.826, 3.444, 6.64], [0.48, 1.343, 7.679], [0.002, 1.269, 6.119], [3.533, 9.895, 5.269], [2.102, 6.387, 11.184], [3.462, 3.5, 6.232], [7.404, 2.807, 6.168], [4.726, 8.61, 7.233], [8.807, 0.345, 8.68], [3.287, 2.171, 5.325], [9.959, 5.578, 15.883], [3.953, 1.818, 8.38], [2.663, 8.869, 15.954], [2.821, 0.724, 5.872], [9.978, 2.192, 12.767], [9.991, 2.781, 5.712], [3.989, 4.46, 10.527], [9.069, 2.975, 8.182], [5.864, 9.593, 13.245], [6.768, 6.92, 7.432], [9.789, 1.638, 8.739], [0.836, 6.633, 6.692], [3.078, 9.099, 14.365], [7.237, 9.408, 7.187], [4.696, 9.499, 14.437], [1.689, 3.162, 11.439], [9.607, 4.204, 11.073], [3.229, 7.18, 5.618], [1.272, 0.677, 5.358], [6.939, 8.317, 13.425], [10.358, 1.84, 10.199], [6.189, 8.491, 9.475], [1.06, 5.405, 19.35], [6.482, 7.061, 18.157], [1.218, 3.742, 14.943], [10.154, 5.3, 23.682], [2.097, 5.306, 23.721], [7.665, 3.558, 21.913], [2.588, 1.769, 18.124], [0.949, 0.051, 23.302], [10.111, 1.734, 15.856], [10.191, 3.55, 21.724], [2.098, 8.8, 23.721], [9.094, 8.821, 20.073], [4.899, 5.312, 23.663], [10.456, 0.048, 19.523], [3.529, 8.805, 22.186], [10.397, 3.513, 19.498], [2.665, 5.284, 18.023], [3.768, 8.88, 19.976], [4.9, 1.812, 23.664], [3.192, 1.738, 16.144], [10.191, 7.052, 21.725], [4.94, 7.057, 21.704], [1.089, 1.808, 19.636], [3.811, 1.722, 20.013], [8.782, 5.308, 22.209], [7.704, 8.727, 16.274], [8.782, 1.808, 22.208], [0.949, 7.053, 23.303], [7.667, 7.06, 21.913], [6.19, 0.06, 23.296], [4.899, 8.81, 23.66], [2.694, 8.889, 18.058], [0.951, 3.552, 23.303], [2.411, 0.052, 21.903], [4.939, 3.555, 21.708], [1.302, 0.055, 17.784], [6.206, 5.412, 13.576], [3.782, 5.337, 20.002], [6.192, 3.559, 23.296], [9.039, 0.003, 18.12], [6.32, 8.835, 19.908], [7.339, 5.31, 23.726], [6.456, 10.456, 17.95], [2.414, 3.555, 21.906], [10.154, 8.808, 23.68], [7.706, 8.761, 18.375], [6.54, 0.45, 13.738], [2.101, 1.802, 23.721], [2.143, 10.315, 13.933], [6.192, 7.06, 23.293], [6.323, 5.264, 19.916], [1.128, 3.464, 17.668], [5.105, 7.069, 19.63], [7.678, 5.373, 18.42], [9.111, 1.805, 19.994], [3.53, 1.805, 22.189], [7.342, 1.811, 23.731], [7.663, 0.062, 21.914], [5.113, 3.568, 19.624], [7.339, 8.811, 23.727], [3.53, 5.307, 22.188], [5.199, 0.067, 19.613], [2.411, 7.055, 21.901], [8.781, 8.811, 22.207], [6.351, 1.884, 19.585], [8.957, 3.57, 18.002], [3.913, 0.047, 17.989], [4.938, 0.058, 21.708], [10.159, 1.802, 23.677], [10.19, 0.048, 21.722], [10.33, 7.013, 19.654], [7.82, 1.676, 18.146], [1.072, 8.572, 19.276], [9.249, 10.099, 14.36], [3.064, 7.88, 13.288], [5.404, 2.945, 15.045], [4.221, 2.897, 12.384], [3.243, 3.344, 14.478], [3.668, 7.09, 18.145], [5.173, 4.63, 11.98], [8.605, 8.51, 14.836], [6.208, 3.842, 17.798], [9.062, 5.234, 20.064], [9.006, 7.026, 18.185], [8.736, 3.806, 14.775], [8.432, 1.675, 14.212], [5.702, 4.381, 16.045], [6.819, 4.273, 11.172], [0.707, 10.363, 15.521], [10.469, 3.468, 16.073], [1.657, 6.404, 16.658], [7.336, 1.666, 16.247], [5.35, 0.803, 15.928], [3.496, 5.255, 13.131]]}, "structure_after_r2SCAN": {"cell_angstrom": [10.5, 10.5, 29.0], "elements": "Si O O O O O Si O O O O O Si Si O Si O O O Si O O O Si O Si Si Si O O Si Si O Si Si Si O O O Si Si O Si O O Si O O O O O Si O Si O O O O Si O Si O Si O O O O O O O O O O O O O O O Hf Hf O O O O O Hf Hf Hf Hf O O O O O O O Hf O Hf Hf O Hf O Hf Hf O O O O O Hf O O O O O O Hf O O O Hf O O Hf Hf O Hf O O Hf O Hf Hf O Hf O O O O O O Hf Hf O O O O O Gd O Ti Ti O O O O Gd Ti O Gd Ti O O Gd O", "tags": "1101111100111111100001001000011101100010000010000010101010100010111001111112221212212121112122112122222122211121121221121211111222122122111222111111111111111111111111", "positions_angstrom": [[0.211, 2.93, 11.366], [10.575, 8.29, 15.155], [5.498, 1.942, 7.838], [5.759, 6.865, 11.541], [7.581, 5.596, 15.908], [3.814, 7.842, 9.932], [2.56, 6.877, 9.549], [3.799, 3.547, 17.83], [8.62, 5.064, 6.739], [3.021, 6.167, 8.045], [5.264, 9.47, 11.584], [4.074, 5.076, 15.789], [5.223, 8.14, 10.638], [8.746, 5.485, 14.82], [1.455, 6.492, 13.798], [0.845, 6.855, 15.266], [8.26, 6.452, 11.577], [2.45, 4.68, 5.836], [6.457, 4.384, 8.067], [3.416, 8.642, 6.3], [3.221, 0.674, 7.478], [8.36, 5.649, 9.231], [1.993, 8.897, 7.096], [6.089, 3.212, 7.016], [8.568, 6.772, 13.866], [8.752, 9.887, 7.361], [2.376, 6.126, 6.53], [6.188, 8.374, 7.85], [5.011, 3.895, 6.013], [3.692, 1.793, 9.96], [2.632, 6.506, 12.652], [3.407, 3.107, 10.889], [9.232, 0.253, 6.061], [8.38, 5.075, 10.737], [7.143, 6.791, 12.707], [0.744, 7.982, 7.622], [3.233, 3.182, 7.831], [9.786, 8.64, 7.533], [1.156, 7.608, 9.152], [7.53, 5.58, 7.854], [8.826, 3.444, 6.64], [0.48, 1.343, 7.679], [0.002, 1.269, 6.119], [3.533, 9.895, 5.269], [2.175, 6.335, 11.08], [3.462, 3.5, 6.232], [7.404, 2.807, 6.168], [4.726, 8.61, 7.233], [8.807, 0.345, 8.68], [3.287, 2.171, 5.325], [10.18, 5.719, 15.59], [3.953, 1.818, 8.38], [2.79, 8.929, 15.533], [2.821, 0.724, 5.872], [10.362, 2.212, 12.72], [9.991, 2.781, 5.712], [4.177, 4.474, 10.369], [9.069, 2.975, 8.182], [6.013, 9.703, 12.986], [6.768, 6.92, 7.432], [9.789, 1.638, 8.739], [0.836, 6.633, 6.692], [3.291, 9.192, 13.996], [7.237, 9.408, 7.187], [4.904, 9.551, 14.209], [1.842, 3.289, 11.267], [9.738, 4.239, 11.065], [3.229, 7.18, 5.618], [1.272, 0.677, 5.358], [7.108, 8.453, 13.122], [10.413, 1.873, 10.17], [6.245, 8.5, 9.449], [1.284, 5.429, 19.005], [6.714, 7.154, 17.713], [1.299, 3.875, 14.564], [10.389, 5.358, 23.18], [2.332, 5.364, 23.22], [7.9, 3.616, 21.412], [2.769, 1.802, 17.756], [1.184, 0.108, 22.8], [10.195, 1.84, 15.606], [10.426, 3.608, 21.223], [2.333, 8.857, 23.22], [9.32, 8.877, 19.602], [5.134, 5.37, 23.161], [10.681, 0.078, 19.064], [3.764, 8.862, 21.685], [10.601, 3.593, 19.06], [2.89, 5.362, 17.669], [3.992, 8.941, 19.502], [5.135, 1.869, 23.163], [3.242, 1.736, 15.751], [10.426, 7.11, 21.224], [5.175, 7.114, 21.203], [1.279, 1.871, 19.199], [4.027, 1.757, 19.542], [9.017, 5.366, 21.708], [7.848, 8.911, 15.863], [9.016, 1.866, 21.707], [1.184, 7.11, 22.802], [7.902, 7.118, 21.412], [6.425, 0.118, 22.795], [5.134, 8.867, 23.159], [2.867, 8.89, 17.614], [1.186, 3.609, 22.802], [2.646, 0.11, 21.402], [5.174, 3.613, 21.207], [1.512, 0.1, 17.388], [6.346, 5.575, 13.517], [3.995, 5.406, 19.51], [6.426, 3.617, 22.795], [9.273, 0.034, 17.663], [6.539, 8.911, 19.453], [7.574, 5.367, 23.224], [6.699, 10.539, 17.538], [2.648, 3.613, 21.405], [10.389, 8.866, 23.179], [7.932, 8.824, 17.94], [6.653, 0.594, 13.397], [2.336, 1.859, 23.219], [2.415, 10.421, 13.492], [6.426, 7.117, 22.792], [6.534, 5.348, 19.49], [1.316, 3.574, 17.279], [5.349, 7.157, 19.158], [7.875, 5.457, 17.99], [9.32, 1.859, 19.523], [3.765, 1.862, 21.688], [7.576, 1.869, 23.23], [7.898, 0.119, 21.413], [5.336, 3.657, 19.119], [7.574, 8.869, 23.225], [3.764, 5.365, 21.687], [5.405, 0.122, 19.135], [2.646, 7.113, 21.4], [9.016, 8.868, 21.706], [6.547, 2.003, 19.04], [9.132, 3.658, 17.579], [4.116, 0.079, 17.527], [5.173, 0.116, 21.206], [10.394, 1.859, 23.176], [10.424, 0.106, 21.22], [10.579, 7.062, 19.162], [8.087, 1.704, 17.71], [1.299, 8.648, 18.896], [9.446, 10.255, 13.922], [3.323, 7.952, 12.95], [5.567, 3.13, 14.732], [4.375, 2.941, 12.226], [3.329, 3.388, 14.244], [3.937, 7.155, 17.688], [5.296, 4.667, 11.859], [8.803, 8.685, 14.45], [6.301, 4.113, 17.322], [9.286, 5.311, 19.594], [9.215, 7.109, 17.741], [8.942, 3.974, 14.39], [8.54, 1.816, 13.866], [5.831, 4.682, 15.548], [6.994, 4.261, 11.172], [0.931, 10.567, 15.083], [10.593, 3.578, 15.75], [1.703, 6.757, 16.628], [7.489, 1.82, 15.866], [5.515, 0.902, 15.611], [3.709, 5.333, 12.933]]}, "run_times": ["melt and quench of 2 cells with the learned potential PET-MAD, 64 runs (166 atoms): 3,699 to 5,642 s each on 4 vCPUs (AMD EPYC).", "r²SCAN relaxation in VASP, 128 runs (166 atoms): 1,316 to 18,866 s each on 16 vCPUs (AMD EPYC, Intel Xeon).", "HSE06 single point in VASP, 4 runs (166 atoms): 1,279 to 2,992 s each on 16 vCPUs (AMD EPYC, Intel Xeon)."]}